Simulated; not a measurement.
{"formula": "Sc5CN4", "space_group": "I4/m", "property": "optical response and colour of a metal", "method": {"name": "r²SCAN", "program": "dft", "known_error": "In our tests on 21 metals, its reflectance near 633 nm missed the measured one by 4 percentage points in the median, but by 19 to 28 in copper, TiN and AuAl₂, and in an earlier test by 38 in VN."}, "notes": ["The spectrum is that of independent particles, without local fields or spin–orbit coupling. The free electrons' damping isn't calculated, but taken as 0.1 eV. The transitions between bands are smeared by 0.1 eV, and their lifetimes, which would smooth peaks and dips, are left out.", "A reflectance is a flat surface's at normal incidence, and the colour is that of its mirror reflection in daylight. They and ε are means over polarisations. The film is free-standing and has that mean ε, and the sunlight is AM1.5G. The sphere is far smaller than the wavelength, and a value for a range is a mean over photon energy.", "The lowest plasmon is taken as the first energy at which ε₁ rises through zero with an ε₂ under 2, or under 5 if that zero is sharp. The strongest peak of energy loss can lie far higher. Over 8 eV ε₁ often grazes zero, so the plasmon can be many eV wide, and another zero could have counted. Its energy hasn't been tested against measurement."], "structure": {"cell": {"a": 7.188, "c": 4.508}, "sites": [["Sc", "2a", 0, 0, 0], ["Sc", "8h", 0.1954, 0.3963, 0], ["C", "2b", 0, 0, 0.5], ["N", "8h", 0.0993, 0.6993, 0]], "relaxed_in": "r²SCAN", "starting_structure": "a calculated one from the Alexandria database"}, "values": {"unscreened_plasma_energy_of_free_electrons_eV": 3.36, "least_unscreened_plasma_energy_over_polarisations_eV": 2.74, "polarisation_of_plasmon_and_onset": "along c", "lowest_plasmon_eV": 12.77, "interband_onset_eV": null, "reflectance_percent": {"450 nm": 25, "550 nm": 28, "633 nm": 31, "650 nm": 32}, "permittivity_at_633_nm": {"ε1": 2.9, "ε2": 6.8}, "interband_ε2": {"0.5 eV": 13, "0.75 eV": 2.0, "1 eV": 5.3, "1.25 eV": 9.9, "1.5 eV": 8.8, "2 eV": 6.5, "3 eV": 5.4, "5 eV": 5.1}, "colour_CIELAB": {"L*": 60, "a*": 2, "b*": 4, "C*": 5}, "sunlight_absorbed_by_an_opaque_piece_percent": 63, "daylight_through_a_10_nm_film_percent": 54, "width_of_hyperbolic_range_eV": 0.03, "absorption_of_a_small_sphere_in_water_um2_per_um3": {"400 to 700 nm": 18, "700 to 1350 nm": 10}, "mean_interband_ε2_from_800_to_2500_nm": 7.2}, "ground_state": {"method": "r²SCAN", "program": "dft", "energy_above_hull_meV_per_atom": 100, "magnetic_order": "none"}, "notes_on_the_results": {"notes": ["The free electrons' plasma energy is 3.36 eV (2.7 across c and 4.3 along c). The plasmon is given for light polarised along c, where the crystal conducts best. That polarisation's ε₁ first rises through zero at 1.20 eV, but with an ε₂ of 9.3 that is too damped to count as a plasmon. The lowest zero that is sharp, or has little loss, is the plasmon at 12.77 eV. By axis, the lowest plasmons are: 0.85 eV across c and none under 8 eV (a zero at 1.20 eV is too damped) along c.", "Up to 8 eV, the mean ε₂ of the transitions between bands has a local peak of 9.9 at 1.2 eV. For light polarised along c, the ε₂ of the transitions between bands is already over 1 at 0.3 eV, the lowest energy that is looked at, so no onset is given. A clear window, in which it stays under 1 just above the plasmon, is looked for only where the plasmon lies under 5 eV.", "At 633 nm, depending on the polarisation, it reflects 29% across c and 36% along c, a contrast of 6 points by the unrounded values.", "Between 0.5 and 5 eV, a small sphere of it in water absorbs with its most prominent peak at 0.80 eV, where its cross-section for each volume is 18 μm² per μm³ and ε is −3.4 + 3.3i for the polarisation that absorbs most. By 5 eV that cross-section has risen further, to 26. The sphere's plasmon needs ε₁ near −3.5 and a small ε₂.", "From 0.86 eV to 1.20 eV, ε₁ is negative for one polarisation and positive for another, and that is the widest of several such stretches. But to count as hyperbolic it has to be larger in size than ε₂ in both, and no such range is 0.05 eV wide. Within that stretch it comes nearest at 0.94 eV, where ε is 4.9 + 4.1i across c and −6.9 + 6.0i along c."]}, "run_times": {"this_property": ["r²SCAN single point with independent-particle optics (10 atoms, 500 k-points, 64 empty bands): 19 min on 4 vCPUs (AMD EPYC)."]}}